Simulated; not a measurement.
{"formula": "BaRu(BO3)2", "space_group": "R-3c", "property": "magnetic ground state among collinear orders", "method": {"name": "r²SCAN", "program": "dft", "known_error": "On insulators without a U in our tests, it told rightly whether a magnet has a net moment or is an antiferromagnet in 124 of 135, missed measured ordered moments by 0.4 μB on average, and gave an order to 9 of 22 that really have none. Its competing phases and elements may have used any of our builds. Put on one zero, their energies agreed within 0.13 meV per atom in nine of ten, but about one magnetic run in fifty ended in another state."}, "notes": ["The moments are spins alone, and a site's is that within a sphere whose radius is about 0.4 of its atom's shortest bond. That holds only a third to three quarters of a 4d or 5d ion's spin."], "caution": "Some of these results are doubtful; see the notes after them.", "structure": {"cell": {"a": 5.008, "c": 34.164}, "sites": [["Ba", "6a", 0, 0, 0.25], ["Ru", "6b", 0, 0, 0], ["B", "12c", 0, 0, 0.1356], ["O", "36f", 0.0298, 0.4388, 0.2996]], "relaxed_in": "r²SCAN", "starting_structure": "a calculated one from the Open Quantum Materials Database"}, "values": {"magnetic_order": "antiferromagnetic", "kind_of_order_is_decided_in_this_method": true, "net_moment_μB_per_formula_unit": 0.0, "site_moments_μB": {"Ru": [1.17, -1.17], "O": [0.05, -0.05]}, "list_of_orders": [{"order": "the ground state's order (spins opposed in none of the Ru–Ru pairs at 5.01 Å and all at 6.39 Å)", "energy_meV_per_magnetic_atom": -1.0}, {"order": "spins opposed in none of the Ru–Ru pairs at 5.01 Å and half at 6.39 Å", "energy_meV_per_magnetic_atom": -0.5}, {"order": "parallel spins", "energy_meV_per_magnetic_atom": 0}, {"order": "spins opposed in 1/3 of the Ru–Ru pairs at 5.01 Å and 2/3 at 6.39 Å", "energy_meV_per_magnetic_atom": 4.8}]}, "ground_state": {"method": "r²SCAN", "program": "dft", "energy_above_hull_meV_per_atom": 69}, "notes_on_the_results": {"notes": ["By their coarse meshes of k-points, the list's energies can be several meV off.", "Spins are parallel out to 5.01 Å, and opposed in all of the Ru–Ru pairs at 6.39 Å and in all at 8.12 Å. The spins form alternating (001) layers, 5.7 Å apart.", "This is the lowest state found from eight collinear starts. The list's distances and energies, per Ru, are from rougher runs with fewer k-points, on the structure relaxed from parallel spins. With the full k-points, and relaxed only where that promised a gain, this state lies 1.0 meV per Ru below parallel spins. Relaxing this order promised next to no gain, so its structure is the one to which the parallel start relaxed. The list leaves out further states, from +10.1 up.", "Without a U, the gap in r²SCAN of a compound with moments on an open d shell can be several times too narrow.", "The ground state leaves out spin–orbit coupling, which is strong on Ru, and can change or remove the moments, and with them the order and any gap."]}}